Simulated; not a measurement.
{"film": "amorphous In–Zn oxide (In:Zn = 1:2)", "defect": "one added O", "series": "Added O atoms in amorphous In–Zn oxide (In:Zn = 1:2), from site to site", "method": "Plane-wave PAW DFT in our DFT code, at the one k-point (¼, ¼, ¼) and at the film's own fixed lattice. r²SCAN found the structures, with the middle of a smooth cutoff at 330 eV in the searches and then at 540 eV. HSE06, DD-PBE0 and HISS are single points at those structures, at 510 eV. DD-PBE0 has 1/ε∞ = 0.249 of exact exchange, by the film's calculated ε∞, and HISS is a double range-separated hybrid. An even number of electrons was relaxed without spin, and then tested for a lower magnetic state in r²SCAN, but in the hybrids only at a peroxide's saddles with a narrow gap. \"HSE06, relaxed\" is no single point, but has each structure converged again in HSE06. At each charge DFT relaxed starting structures about the site. Where a first round of those gave a form of the wanted sort, with an even number of electrons, a learned potential proposed more. The lowest form of that sort was taken, which needn't be the lowest in the cell. Where hops were searched, it then settled, step by step, into any lower minimum that it reaches with its charge kept, either over less than 0.2 eV or, if that minimum is no hop away, by a way no higher than its lowest hop. The film wasn't annealed about it. At −2 the added O is an oxide ion like the rest, and is taken to be the one that is left over when all O are matched to the perfect film's sites by the least movement. At 0 two O are bonded, as a peroxide. The first starts lay within about 3.5 Å of the chosen O, and were followed wherever they relaxed to. The charge −1, which has one hole within 4.2 Å of the added O, was searched from their forms. A single hole counts as trapped if two atoms have at least 0.45 of its spin in r²SCAN, by Hirshfeld's moments. r²SCAN tends to spread a hole, and to distort the film too little about it. It may find none where a hybrid would, and the hybrids' single points may bind one too weakly. That, or a missed form, would make the correlation energy U too low. So a hole was also relaxed in HSE06 directly, with the metals pushed back from one O near the defect, and the spin set there. It began from r²SCAN's lowest minimum, or from the form with no hole, and r²SCAN's starts may include its result. In \"HSE06, relaxed\", levels and comparisons between sites take the lower of the two forms, unless that hole went over 4.2 Å away. Where it's over 0.1 eV the lower, those comparisons leave out the other methods' values that involve this charge, as a film's means always do. They leave out those values in every method where HSE06's hole didn't stay at the defect, and r²SCAN's lies over 0.2 eV above one that spread or went elsewhere. A formation energy has the Fermi level at the same method's conduction edge, counts O from ½O₂ at rest, and has Kumagai and Oba's correction for a charge's images. A level (q/q′) is the Fermi level at which those charges' lowest forms tie. Unless they say otherwise, levels are counted from the same method's conduction edge in the perfect cell, with its atoms at rest, so a positive one is in the band. The valence edge is that cell's highest filled level, and a level under it means that the holes would rather be in the band. Two charges' forms may lie at different places, and what is calculated from both then includes the energy of that move. The edges are from a 2×2×2 mesh through Γ. Electrons that spread over more than a quarter of the atoms are the band's, and give no value. Atoms' charges and spins, lengths and harmonic wavenumbers are r²SCAN's, the last with all but the defect's own atoms held. A free energy adds the ideal gases, those atoms' modes and an O₂'s spin states, less the chosen O's three modes for each O of the film that those atoms include or replace, and no other change in the film's vibrations or edges. To see whether the glass itself had relaxed, each of r²SCAN's forms was undone and relaxed, which can miss a gain. A form one hop away wasn't, and may include one. It's the end of a hop that was recorded, and others may end lower. In, Ga and Zn count as bonded to O, F or N within 2.65, 2.35 and 2.5 Å, and to Cl within 0.35 more. Two anions are bonded within 2.1 Å, or 2.3 with Cl. A metal's count of O leaves out an added O₂. Its bond to O is broken or made if it passes that length by 0.15 Å on both sides. Coordinates are in Å from the middle of the defect's anions, or from the O that has most of a lone hole, as are a form's distances to the chosen site and to other forms. The film's change leaves out any atom that is added or taken out, with its bonds.", "film's_making": "The film is modelled by 7 cubic, periodic and stoichiometric cells of 156 atoms, with no surface and no hydrogen of their own. A learned potential cooled each from a melt, at 10 K/ps from 1,900 to 700 K, at no pressure. 1 more of this film's cells was dropped for beginning to crystallise. r²SCAN relaxed the cells to zero pressure, though a cube keeps a shear stress of about 1 GPa, and aged them: it put a vacancy (neutral, and +2) or a proton at each O, or a hydride beside each metal atom, relaxed, undid that and relaxed again, and kept any form that was over 0.04 eV lower with no O–O or metal–metal bond. A wider search can still find lower ones. A sputtered or ALD film isn't made so, and its structure may differ.", "known_errors": "At 30 sites of ten such defects in three compositions, r²SCAN's search was repeated with up to twice the starts and other random shakes. Of their 55 forms, 51 kept their energy within 0.05 eV. The other four differed by 0.3 to 0.5 eV (20 to 35% of r²SCAN's mean gap), two each way, so a search can miss a lower form. In cells four times as large, relaxed again in r²SCAN at the lower cutoff and with no new search, 55 formation energies moved by 0.13 eV, and 39 levels by 0.12 (root mean squares; both about 9% of that gap). Those of charged added O, of two holes and of two trapped electrons moved by up to 0.5. At the same structures, 16 r²SCAN levels differed in VASP by 0.04 eV, and 47 formation energies by 0.08 (root mean squares; 3 and 6% of that gap). From each method's conduction edge, 27 two-electron levels of added O, and of N, F or Cl in an O's place, lay on average 0.60 eV higher in r²SCAN than in the RPA with G₀W₀'s edge, and 0.42 higher in HSE06 (20 and 14% of G₀W₀'s gap). DD-PBE0's and HISS's differed from the RPA's by 2 and 4% of it (root mean squares).", "lab_check": "No energy or level of this defect in an amorphous film was compared with a measurement, so those and their trends with composition are unchecked. We found no sound measured energy of a peroxide of In, Ga or Zn. In crystals, the enthalpies of making Li₂O₂, SrO₂ and BaO₂ from their metals' oxides and O₂ were compared with measured ones, at 298 K and with r²SCAN's harmonic modes. HSE06's were too high by 0.29 eV for each added O (a root mean square; 49% of their size), which misses our bar of 0.2 eV, DD-PBE0's by 49%, HISS's by 41% and r²SCAN's by 27%. HSE06's changes between metals were off by 17% of the measured changes, within our bar of 50%. HSE06's gap of amorphous InGaZnO₄ is 21% under measured ones, and DD-PBE0's and HISS's are 8 to 9% over.", "cell": {"atoms": "In24 Zn48 O84", "side_Å": 12.46, "film's_density_g/cm³": 6.17}, "site": "cell 1, site 154, an O that was chosen at random, apart from its cell's others", "cell's_gap_eV": {"r²SCAN": 0.96, "HSE06": 2.05, "DD-PBE0": 2.73, "HISS": 2.94, "HSE06, relaxed": 2.13}, "calculated_static_permittivity_in_the_correction": 14.1, "charges": [{"charge": "0", "starting_structures": "51", "it_is": "a peroxide ion", "bonds": ["O–O at 1.492 Å"], "its_anions": [{"atom": "O", "its_metals_(and_how_many_O_each_has)": "Zn at 1.97 Å (5 O), Zn at 2.08 Å (5 O)", "Bader_charge_e": -0.73}, {"atom": "O", "its_metals_(and_how_many_O_each_has)": "In at 2.13 Å (6 O), In at 2.23 Å (6 O), Zn at 2.42 Å (5 O)", "Bader_charge_e": -0.72}], "from_the_chosen_site_Å": 3.26, "film's_change": {"furthest_move": "O by 0.68 Å", "move_over_0.5_Å": "1 O", "bonds_broken": "1 Zn–O"}, "atoms_within_3.5_Å_xyz": "O -0.51 0.34 0.43; O 0.51 -0.34 -0.43; Zn 0.99 0.98 1.54; In 0.65 0.98 -2.09; Zn -2.48 -0.27 0.22; In 0.23 -2.55 -0.20; O -1.86 -2.14 -0.43; O 0.42 -2.21 1.86; Zn -0.76 -0.97 2.81; O -0.80 2.49 -1.77; In -1.23 2.93 0.26; O 0.72 2.88 1.29; O -0.68 -0.31 -3.20; O 2.32 2.01 -1.17; O 2.72 0.22 1.89; O -2.46 -0.14 2.25; O -2.92 1.59 -0.29; O 0.29 0.60 3.39; Zn -1.53 -1.96 -2.44; O 2.40 -2.52 -0.08", "its_own_atoms'_wavenumbers_cm⁻¹": [880, 501, 450, 246, 216, 209], "formation_energy_eV": {"r²SCAN": 1.0, "HSE06": 1.14, "DD-PBE0": 1.14, "HISS": 0.96, "HSE06, relaxed": 1.14}, "to_add_for_a_free_energy_eV": {"against": "0.2 bar of O₂"}}, {"charge": "−1", "starting_structures": "15, of which 7 spread the hole over many atoms", "its_anions": [{"atom": "O", "its_metals_(and_how_many_O_each_has)": "Zn at 1.95 Å (4 O), In at 2.21 Å (6 O), Zn at 2.25 Å (5 O), Zn at 2.36 Å (5 O)", "Bader_charge_e": -1.02, "spin": 0.48}], "atoms_with_at_least_0.1_of_the_hole's_spin": [{"atom": "O", "its_metals_(and_how_many_O_each_has)": "Zn at 1.95 Å (4 O), In at 2.21 Å (6 O), Zn at 2.25 Å (5 O), Zn at 2.36 Å (5 O)", "Bader_charge_e": -1.02, "spin": 0.48, "is_the_defect's_own_atom": true}, {"atom": "O", "its_metals_(and_how_many_O_each_has)": "Zn at 1.95 Å (5 O), Zn at 2.03 Å (4 O), Zn at 2.06 Å (5 O)", "Bader_charge_e": -1.03, "spin": 0.44, "from_the_first_Å": 2.22, "is_the_defect's_own_atom": false}], "from_the_chosen_site_Å": 5.91, "film's_change": {"furthest_move": "O by 1.06 Å", "move_over_0.5_Å": "1 O", "bonds_broken": "1 Zn–O"}, "atoms_within_3.5_Å_xyz": "O 0.00 0.00 0.00; Zn -1.35 1.22 0.69; In 0.90 -1.83 0.86; O -0.37 0.09 -2.19; Zn 1.59 0.20 -1.58; Zn -1.24 -1.46 -1.38; O -1.18 -2.38 0.39; O 0.07 2.22 1.56; O 2.20 -1.48 -0.79; Zn -0.64 2.07 -1.86; O 1.98 -0.52 2.19; O 2.04 2.08 -1.07; O -2.25 0.36 2.16; Zn 1.69 1.44 2.36; O -2.24 2.32 -0.68; Zn 1.04 3.20 0.20", "formation_energy_eV": {"r²SCAN": 0.74, "HSE06": 0.95, "DD-PBE0": 0.64, "HISS": 0.53, "HSE06, relaxed": 0.91}, "of_which_the_images'_correction_in_r²SCAN_eV": 0.1, "the_hole_as_it_relaxed_in_HSE06_directly,_with_that_method's_lengths_and_spins": {"its_anions": [{"atom": "O", "its_metals_(and_how_many_O_each_has)": "Zn at 1.95 Å (4 O), In at 2.20 Å (6 O), Zn at 2.21 Å (5 O)", "spin": 0.55}], "atoms_with_at_least_0.1_of_the_hole's_spin": [{"atom": "O", "its_metals_(and_how_many_O_each_has)": "Zn at 1.95 Å (4 O), In at 2.20 Å (6 O), Zn at 2.21 Å (5 O)", "spin": 0.55, "is_the_defect's_own_atom": true}, {"atom": "O", "its_metals_(and_how_many_O_each_has)": "Zn at 1.93 Å (4 O), Zn at 2.03 Å (4 O), Zn at 2.05 Å (5 O)", "spin": 0.41, "from_the_first_Å": 2.21, "is_the_defect's_own_atom": false}], "from_the_chosen_site_Å": 5.97, "from_the_other_charges'_forms_Å": {"0": 5.8, "−2": 1.0}, "film's_change": {"furthest_move": "O by 0.96 Å", "move_over_0.5_Å": "1 O", "bonds_broken": "1 Zn–O"}, "formation_energy_eV": {"HSE06, relaxed": 0.91}}}, {"charge": "−2", "starting_structures": "39", "it_is": "an oxide ion", "its_anions": [{"atom": "O", "its_metals_(and_how_many_O_each_has)": "Zn at 2.01 Å (4 O), Zn at 2.02 Å (5 O), In at 2.16 Å (5 O), In at 2.21 Å (6 O)", "Bader_charge_e": -1.3}], "from_the_chosen_site_Å": 6.08, "film's_change": {"furthest_move": "Zn by 1.04 Å", "move_over_0.5_Å": "6 Zn, 7 O and 1 In", "bonds_broken": "2 In–O and 8 Zn–O", "bonds_made": "2 In–O and 7 Zn–O"}, "atoms_within_3.5_Å_xyz": "O 0.00 0.00 0.00; Zn -1.17 1.62 -0.25; Zn 1.26 0.95 1.27; In 1.18 -1.79 -0.28; In -1.49 -1.11 1.19; O -0.90 -2.30 -0.61; O 0.23 2.55 0.73; O -2.20 0.91 1.24; O 2.22 -0.87 1.35; Zn -0.95 -1.33 -2.37; O -0.13 0.31 -3.06; O 0.11 0.30 3.10; O 2.37 -1.23 -1.88; O -0.28 -2.46 2.30; Zn 1.23 -1.33 2.95; Zn 1.86 0.33 -2.91", "its_own_atoms'_wavenumbers_cm⁻¹": [551, 437, 327], "formation_energy_eV": {"r²SCAN": 0.14, "HSE06": 0.02, "DD-PBE0": -0.6, "HISS": -0.97, "HSE06, relaxed": -0.09}, "of_which_the_images'_correction_in_r²SCAN_eV": 0.39, "to_add_for_a_free_energy_eV": {"against": "0.2 bar of O₂"}}], "between_the_charges'_forms_in_r²SCAN_Å": {"0 and −1": 5.8, "0 and −2": 5.5, "−1 and −2": 1.0}, "levels_from_the_conduction_edge_eV": {"(0/−2)": {"r²SCAN": -0.43, "HSE06": -0.56, "DD-PBE0": -0.87, "HISS": -0.96, "HSE06, relaxed": -0.61}, "(0/−1)": {"r²SCAN": -0.26, "HSE06": -0.2, "DD-PBE0": -0.5, "HISS": -0.43, "HSE06, relaxed": -0.23}, "(−1/−2)": {"r²SCAN": -0.6, "HSE06": -0.93, "DD-PBE0": -1.23, "HISS": -1.49, "HSE06, relaxed": -1.0}}, "those_levels_over_the_valence_edge_eV": {"(0/−2)": {"r²SCAN": 0.53, "HSE06": 1.49, "DD-PBE0": 1.86, "HISS": 1.98, "HSE06, relaxed": 1.51}, "(0/−1)": {"r²SCAN": 0.71, "HSE06": 1.86, "DD-PBE0": 2.23, "HISS": 2.5, "HSE06, relaxed": 1.9}, "(−1/−2)": {"r²SCAN": 0.36, "HSE06": 1.13, "DD-PBE0": 1.5, "HISS": 1.45, "HSE06, relaxed": 1.13}}, "correlation_energy_U,_the_second_electron's_level_less_the_first's_eV": {"r²SCAN": -0.34, "HSE06": -0.73, "DD-PBE0": -0.73, "HISS": -1.06, "HSE06, relaxed": -0.78}, "stablest_of_these_charges_at_the_conduction_edge,_before_any_hop": {"r²SCAN": "−2", "HSE06": "−2", "DD-PBE0": "−2", "HISS": "−2", "HSE06, relaxed": "−2"}, "those_methods_agree_on_it": true, "notes": ["At charge −2, this is the form into which it settled while its hops were searched, 0.31 eV under the first search's lowest in r²SCAN.", "At charge −2, the film doesn't go back once the defect is undone, but in r²SCAN stays 0.08 eV over where it began."], "note_on_the_runs": "A run of rough relaxations has up to four, with the time of all and the steps of the longest.", "run_times": ["rough r²SCAN relaxations of a search, in our DFT code, 45 runs (156 to 157 atoms): 102 to 1,394 s each on 4 vCPUs (AMD EPYC, AMD EPYC 9755, Intel Xeon).", "relaxations with a learned potential, and not DFT, 2 runs (157 atoms): 5 to 6 s each on one shared H100.", "r²SCAN relaxation and single point, in our DFT code, 8 runs (156 to 157 atoms): 152 to 479 s each on 8 vCPUs (AMD EPYC, AMD EPYC 9755, Intel Xeon, Intel Xeon 6975P-C).", "single points in HSE06, DD-PBE0, HISS, with the search for lower states, in our DFT code, 5 runs (157 atoms): 35 to 114 s each on one H100.", "HSE06 relaxation and single point, in our DFT code, 7 runs (157 atoms): 22 to 67 s each on one H100.", "r²SCAN force constants by finite differences, in our DFT code, 4 runs (156 to 157 atoms): 137 to 729 s each on 8 vCPUs (AMD EPYC, AMD EPYC 9755, Intel Xeon).", "the molecule O₂ in each method, in our DFT code (2 atoms): 65 s on one H200.", "rough r²SCAN relaxations of a search, in our DFT code (156 atoms): 11 s on one H200.", "r²SCAN relaxation and single point, in our DFT code (156 atoms): 20 s on one H200.", "single points in HSE06, DD-PBE0, HISS, with the search for lower states, in our DFT code (156 atoms): 81 s on one H200.", "HSE06 relaxation and single point, in our DFT code (156 atoms): 23 s on one H200.", "single points in r²SCAN, HSE06, DD-PBE0, HISS, with the search for lower states, in our DFT code (156 atoms): 101 s on one H200.", "single points in HSE06, with the search for lower states, in our DFT code (156 atoms): 31 s on one H200."]}